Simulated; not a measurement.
{"formula": "AlF3", "space_group": "R-3c", "property": "lattice thermal conductivity", "of": {"temperature_K": 600}, "method": {"name": "the phonons' Boltzmann equation with three-phonon, four-phonon and isotope scattering, and wave-like tunnelling between branches, on forces from r²SCAN", "program": "The DFT code, phono3py 4.13 and FourPhonon 1.3, with our own scripts for the force constants", "known_error": "In our test of r²SCAN near 300 K on 44 crystals that are bonded in three dimensions, it lay typically 13% above single crystals' measured values and 50% above polycrystals', and one in ten was off by a factor of 2."}, "notes": ["The conductivity is a mean over directions, for the perfect lattice as it is at 0 K, whether or not that survives to this temperature.", "The force constants were fitted to the forces in 108 randomly displaced supercells, with Born charges found by perturbation theory with r²SCAN.", "The strongest bonds set the cubic forces' share, which says little of a loosely held atom.", "The carriers' medians are weighted by the heat that each mode carries, and that of the free path needn't be the product of the other two. These medians follow whichever modes still carry the heat, so more scattering can raise them.", "Branches are counted from the lowest at each wavevector.", "The phonons' mesh has 1,089 wavevectors, and a listed mode's share of the heat is that of all its equivalent wavevectors together. The modes nearest Γ also stand for the longer waves that the mesh misses, so their shares, and those of the lowest frequencies, depend on the mesh.", "Tunnelling between branches is in the conductivity, and is left out of the shares of the heat and of the medians. Tunnelling isn't calculated again for any figure in grains, with one isotope or without four-phonon scattering.", "The grains' walls are taken to scatter every phonon.", "Wavevectors q are in the reciprocal axes of the conventional cell.", "The remaining notes are on the crystal's structure and ground state.", "The gap of a halide in r²SCAN is typically 25 to 35% too narrow, by our tests."], "structure": {"cell": {"a": 4.883, "c": 12.482}, "sites": [["Al", "6b", 0, 0, 0], ["F", "18e", 0.4134, 0, 0.25]], "relaxed_in": "r²SCAN", "starting_structure": "a measured one from the Crystallography Open Database"}, "values": {"conductivity_W_per_m_K": 10, "conductivity_by_axis_W_per_m_K": {"a": 9.0, "b": 9.0, "c": 12}, "isotopically_pure_conductivity_W_per_m_K": 10, "conductivity_in_100_nm_grains_W_per_m_K": 9.0, "lattice_thermal_diffusivity_mm2_per_s": 2.8, "isochoric_heat_capacity_MJ_per_m3_K": 3.54, "heat_carriers": {"median_free_path_nm": 4.5, "median_speed_km_per_s": 3.5, "median_lifetime_ps": 1.6, "percent_of_heat_capacity_that_carries_half_the_heat": 9.9}, "frequency_below_which_heat_is_carried_cm-1": {"50%": 176, "90%": 453}, "percent_of_heat_by_frequency_cm-1": {"0 to 100": 26, "100 to 200": 30, "200 to 300": 18, "300 to 400": 12, "400 to 500": 8, "500 to 600": 4, "over 600": 3}, "percent_of_heat_by_branch": {"1": 18, "2": 16, "3": 14, "4": 5, "5": 6, "6": 4, "7 to 24": 37}, "modes_that_carry_the_most_heat": [{"branch": 2, "at": "q = (1/11, 0, 0)", "equivalent_wavevectors": 6, "frequency_cm-1": 35, "speed_km_per_s": 5.2, "lifetime_ps": 22, "percent_of_heat": 2.7}, {"branch": 3, "at": "q = (1/11, 0, 0)", "equivalent_wavevectors": 6, "frequency_cm-1": 46, "speed_km_per_s": 7.1, "lifetime_ps": 7.4, "percent_of_heat": 1.8}, {"branch": 1, "at": "q = (1/11, 0, 0)", "equivalent_wavevectors": 6, "frequency_cm-1": 32, "speed_km_per_s": 5.3, "lifetime_ps": 12, "percent_of_heat": 1.6}, {"branch": 3, "at": "q = (0, 0, 1/3)", "equivalent_wavevectors": 2, "frequency_cm-1": 67, "speed_km_per_s": 7.3, "lifetime_ps": 13, "percent_of_heat": 1.6}, {"branch": 2, "at": "q = (0, 1/11, 1/3)", "equivalent_wavevectors": 6, "frequency_cm-1": 51, "speed_km_per_s": 5.1, "lifetime_ps": 12, "percent_of_heat": 1.5}, {"branch": 2, "at": "q = (1/11, 1/11, 1/3)", "equivalent_wavevectors": 12, "frequency_cm-1": 71, "speed_km_per_s": 5.2, "lifetime_ps": 5.2, "percent_of_heat": 1.1}, {"branch": 1, "at": "q = (1/11, 1/11, 1/3)", "equivalent_wavevectors": 12, "frequency_cm-1": 60, "speed_km_per_s": 4.2, "lifetime_ps": 7.8, "percent_of_heat": 1.1}, {"branch": 1, "at": "q = (1/11, 0, 1/3)", "equivalent_wavevectors": 6, "frequency_cm-1": 43, "speed_km_per_s": 3.9, "lifetime_ps": 14, "percent_of_heat": 1.1}], "heat_capacity_weighted_anharmonic_linewidth_percent_of_frequency": 2.5, "cubic_forces_at_classical_thermal_displacements_percent_of_harmonic": 19, "four_phonon_percent_of_heat_carrying_phonons_scattering": 13, "tunnelling_percent_of_conductivity": 9}, "ground_state": {"method": "r²SCAN", "program": "dft", "energy_above_hull_meV_per_atom": 0, "magnetic_order": "none"}, "notes_on_the_results": {"notes": ["The conductivity would be 15% higher without four-phonon scattering, and 4% lower in the relaxation-time approximation.", "Our own correction for the longest sound waves, which phono3py's mesh samples poorly, gives 5% of the conductivity.", "A separate calculation of its harmonic spectrum, by frozen waves, found no imaginary mode at its own wavevectors."]}, "run_times": {"this_property": ["Drawing of randomly displaced supercells: 1 s on 4 vCPUs (Intel Xeon).", "r²SCAN single point, 112 runs: from 4 s (24 atoms, 12 k-points) to 18 s (40 atoms, 12 k-points) on 4 vCPUs, summing to 19 min.", "r²SCAN DFPT permittivity and Born charges with their ground state (8 atoms, 5×5×5 k-mesh): 15 s on 4 vCPUs (AMD EPYC).", "phono3py and FourPhonon, phonon Boltzmann transport with three-phonon scattering and randomly sampled four-phonon processes, after a fit of force constants to given forces (8 atoms, 1,089 three-phonon q-points): 2.9 min on 16 vCPUs (AMD EPYC).", "Together these used 2.0 vCPU-hours."]}}